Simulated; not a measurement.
{"formula": "BaLaAgSeS2", "space_group": "Cmcm", "property": "Seebeck coefficient against doping and temperature", "of": {"carriers": "holes"}, "method": {"name": "Boltzmann equation at a constant relaxation time, on HSE06's bands with spin–orbit coupling, as our own script fitted them to its levels and r²SCAN's", "program": "The DFT code and BoltzTraP2 26.3.1", "known_error": "In our only tests with gaps over 1 eV in r²SCAN, on three oxides and TiCoSb, whose gaps reach 2.2 eV, it fell short of all 14 measured coefficients, typically by a third. Our checks add no k-points between the lines that a note describes, so a value can occasionally be off by several times what they show, above all where many bands cross near an edge, as in a supercell."}, "notes": ["Each mass is that of one parabolic band with as many holes and the same conductivity or Seebeck coefficient.", "The values without an axis are for grains of all orientations side by side.", "While one sign of carrier conducts, the coefficient depends on how the relaxation time changes with energy, and not on its length. The second set of values has scattering in proportion to the density of states, which in doped crystals missed measurements by more, nearly always falling short, and sometimes had the wrong sign.", "Doping only moves the Fermi level in the static crystal's bands, which is crude at 10²¹ per cm³. Phonon drag and polarons are left out, and whether the crystal can be so doped or so heated isn't calculated.", "The remaining notes are on the crystal's structure and ground state.", "r²SCAN+rVV10 puts Cu's and Ag's filled d levels too high, so such a compound's gap is typically 0.6 to 1.1 eV too narrow, and can close."], "values": {"net_doping_per_cm3": [1e+18, 1e+19, 1e+20, 1e+21], "seebeck_coefficient_microvolt_per_K": {"300 K": [485, 293, 142, 53], "600 K": [623, 426, 243, 100], "900 K": [696, 498, 306, 138]}, "seebeck_coefficient_with_scattering_by_density_of_states_microvolt_per_K": {"300 K": [404, 211, 59, 13], "600 K": [518, 322, 142, 32], "900 K": [593, 395, 205, 58]}, "seebeck_coefficient_by_axis_microvolt_per_K": {"a": {"300 K": [468, 276, 126, 60], "600 K": [611, 415, 236, 112], "900 K": [697, 499, 309, 150]}, "b": {"300 K": [492, 300, 144, 58], "600 K": [625, 429, 245, 113], "900 K": [704, 506, 314, 152]}, "c": {"300 K": [510, 318, 163, null], "600 K": [636, 439, 250, null], "900 K": [692, 494, 299, 117]}}, "conductivity_over_relaxation_time_1e18_per_ohm_m_s": {"300 K": [0.031, 0.3, 2.5, 18], "600 K": [0.023, 0.23, 2.1, 16], "900 K": [0.018, 0.18, 1.8, 14]}, "conductivity_over_relaxation_time_by_axis_1e18_per_ohm_m_s": {"a": {"300 K": [0.049, 0.47, 3.6, 23], "600 K": [0.032, 0.32, 2.9, 21], "900 K": [0.025, 0.25, 2.4, 20]}, "b": {"300 K": [0.014, 0.13, 1.2, 7.8], "600 K": [0.011, 0.11, 1.0, 7.6], "900 K": [0.0087, 0.087, 0.84, 7.0]}, "c": {"300 K": [0.029, 0.29, 2.8, 24], "600 K": [0.026, 0.26, 2.5, 20], "900 K": [0.021, 0.21, 2.1, 16]}}, "fermi_level_below_the_valence_band_top_eV": {"300 K": [-0.08, -0.02, 0.07, 0.22], "600 K": [-0.23, -0.11, 0.02, 0.2], "900 K": [-0.42, -0.24, -0.06, 0.17]}, "conductivity_mass_in_electron_masses": {"300 K": [0.92, 0.94, 1.1, 1.6], "600 K": [1.2, 1.2, 1.3, 1.7], "900 K": [1.5, 1.5, 1.6, 2.0]}, "seebeck_mass_in_electron_masses": {"300 K": [0.94, 0.96, 1.2, 1.8], "600 K": [1.4, 1.4, 1.5, 1.8], "900 K": [1.6, 1.6, 1.6, 1.8]}, "highest_power_factor_over_relaxation_time_1e10_W_per_m_K2_s": {"300 K": 6.6, "600 K": 18, "900 K": 27}, "doping_at_that_power_factor_per_cm3": {"300 K": 4e+20, "600 K": 5e+20, "900 K": 7e+20}, "seebeck_coefficient_at_that_power_factor_microvolt_per_K": {"300 K": 87, "600 K": 136, "900 K": 158}, "with_a_coefficient_of_at_least_100_microvolt_per_K": {"highest_power_factor_over_relaxation_time_1e10_W_per_m_K2_s": {"300 K": 6.4}, "doping_at_that_power_factor_per_cm3": {"300 K": 3e+20}, "seebeck_coefficient_at_that_power_factor_microvolt_per_K": {"300 K": 101}}, "gap_of_these_bands_eV": 2.48}, "structure": {"cell": {"a": 4.264, "b": 13.93, "c": 11.003}, "sites": [["Ag", "4c", 0, 0.4732, 0.25], ["Ba", "4c", 0, 0.759, 0.25], ["La", "4a", 0, 0, 0], ["Se", "4c", 0, 0.0873, 0.25], ["S", "8f", 0, 0.3659, 0.0652]], "relaxed_in": "r²SCAN+rVV10", "starting_structure": "a calculated one from the Open Quantum Materials Database"}, "ground_state": {"method": "r²SCAN+rVV10", "program": "dft", "energy_above_hull_meV_per_atom": 22, "magnetic_order": "none"}, "notes_on_the_results": {"notes": ["The bands are r²SCAN's, corrected by a fit to HSE06's own levels at 36 k-points. Near the edges the fit misses a point that is left out of it by about 3 meV, on average.", "The bands have a gap of 2.48 eV, against a gap of 2.05 eV in r²SCAN with spin–orbit coupling. HSE06 places f bands only roughly, so these results would be unreliable if the narrow f bands of La lay near a band edge, which this calculation doesn't tell.", "Within 0.3 eV of their top, the valence bands have maxima at Γ (one valley), at Γ (one valley, 0.09 eV lower) and at Γ (one valley, 0.26 eV lower).", "The sums count the calculated bands' states within 1.2 eV of the band edges, with BoltzTraP2's limit on the Fermi function's argument (fd._FD_XMAX) set to 60. For the second set, our script finds the mean squared velocity at each energy in bins of 0.005 meV, on up to eight randomly shifted k-meshes.", "BoltzTraP2 interpolated the bands from 309 k-points that symmetry leaves distinct, and misses further points near the edges by about 1 meV. The crystal's lattice planes lie up to 11.0 Å apart, so each k-point near a band edge was put on a line of 12 across the zone, at right angles to those planes. As a check, the sums were repeated with lines of half as many, and with a Fourier series that is smoother from one line to the next, each time with other random shifts. That changes the given tables of Seebeck coefficients and conductivities by 5% or less, with a coefficient's size taken as at least 86 μV/K and at most 500. Any that it changes by over 5%, or doesn't give, is null, as is an axis's coefficient wherever its conductivity is. So is any mass or power factor that rests on one, or itself changes by over 10%, or whose best doping isn't settled.", "The highest power factor is sought among the dopings of 10¹⁷ to 10²¹ per cm³ that give the coefficient the carriers' own sign, and leave the Fermi level within 0.5 eV of the gap. At 300 K its coefficient is under 100 μV/K in size, so the carriers' own conduction of heat would leave a poor thermoelectric."]}, "run_times": {"this_property": ["r²SCAN single point, 2 runs (12 atoms): 13 s (40 k-points) and 13 s (144 k-points) on 4 vCPUs (AMD EPYC).", "r²SCAN single point with band energies, 2 runs (12 atoms, 40 k-points): 13 s (bands at 8 k-points) and 21 s (bands at 52 k-points) on 4 vCPUs (AMD EPYC).", "r²SCAN+SOC single point with band energies, 4 runs (12 atoms, 40 k-points): from 10 s (bands at 6 k-points) to 59 s (bands at 90 k-points) on 16 vCPUs, summing to 2.3 min.", "Gaussian-process model of a hybrid's correction to the bands, 3 runs: 1 to 2 s each on 4 vCPUs (AMD EPYC), summing to 5 s.", "HSE06+SOC single point with band energies, 2 runs (12 atoms, 12 k-points, light settings): 2.6 min (bands at 18 k-points) and 3.8 min (bands at 12 k-points) on 16 vCPUs (Intel Xeon).", "r²SCAN+SOC single point with band energies, 2 runs (12 atoms, 40 k-points, bands at 92 k-points): 61 to 84 s each on 16 vCPUs (Intel Xeon).", "BoltzTraP2, band interpolation and Boltzmann transport, 3 runs (12 atoms, 11 bands): from 16 s to 21 s (both of those: 309 irreducible k-points) on 4 vCPUs (AMD EPYC), summing to 54 s.", "BoltzTraP2, band interpolation and search for valleys (12 atoms, 11 bands, 131 irreducible k-points): 3 s on 4 vCPUs (AMD EPYC).", "Together these used 3.1 vCPU-hours."]}}